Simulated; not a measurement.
{"subject": "Diffusion of one Pt adatom on Nb(100)", "series": ["Adatoms on Nb(100), in which the adatom changes", "Pt adatoms on metals' bcc (100) faces, in which the substrate's metal changes"], "substrate": "The cell has Nb₉₆ and one adatom, in 13.17 × 13.17 Å at 90°, and is 23.7 Å high. It was cut from the bcc crystal (a = 3.294 Å in r²SCAN+rVV10), and its lowest 32 atoms are held. The clean slab was relaxed in each semilocal method, also from one random shake, which found nothing lower by over 0.02 eV. No other reconstruction was tried, whatever the real face does.", "method": {"r²SCAN+rVV10": "Plane-wave PAW in the DFT code, with a cutoff of 570 eV (the middle of a smooth one), 3 × 3 k-points centred on Γ, Gaussian smearing of 0.15 eV extrapolated to zero, and a dipole correction. Sites and saddles were run without spin, unless a test of each found a lower magnetic state. Each site and saddle is converged to 0.03 eV/Å on DFT's own forces, and each saddle's DFT curvature along its path is negative or nearly zero, unless a doubt says otherwise. Forces had an SCF tolerance of 1e-6 eV an atom, which is looser than the default. Each energy had the default, and the program's search for lower electronic states.", "PBEsol": "Converged in the same way at its own lattice constant (-0.7%), with a cutoff of 420 eV. Its points began at r²SCAN+rVV10's, and it had no search of its own for other sites or paths.", "RPBE": "Converged in the same way at its own lattice constant (+1.1%), with a cutoff of 420 eV. Its points began at r²SCAN+rVV10's, and it had no search of its own for other sites or paths.", "search": "The learned potential PET-MAD-S v1.6.0 and then PET-OMAD-S v1.0.0, corrected to this case's 22 r²SCAN+rVV10 points, proposed the structures. From 5 unlike places it found 1 site and traced 1 path between sites, and 2 exchanges with one surface atom, of which DFT followed the lowest if it came within about 0.6 eV of the hops. Every energy here is DFT's, but which sites a saddle joins, and the stability of each point in other directions, rest on that corrected potential.", "left_out": "The energies have no zero-point or thermal part, and no spin–orbit coupling. The cell is neutral, and the surface has no defects but those named."}, "known_errors": ["Against 87 measured barriers on flat faces, mostly of metals, r²SCAN+rVV10's median error is 26% (0.08 eV), more often too high than too low, which misses our mark of 20%. Between cases that share an adatom or a substrate and differ by over 0.1 eV, it has the right order in 169 of 186 pairs, with a mean error of 47% of the mean difference. The measurements have errors too, and those of different laboratories sometimes differ severalfold. On the 67 that all three have, the median errors are 25% in r²SCAN+rVV10, 26% in PBEsol and 19% in RPBE.", "Against 26 measured adsorption energies of metal atoms, nearly all on metals, r²SCAN+rVV10's median error is 26% (0.53 eV; always guessing the measured median gives 15%), and it binds too strongly in 21. That misses our mark of 10%.", "A harder search from other starts, begun on another potential, was made for 24 random cases of this sort. It changed none of 31 barriers by over 0.03 eV, and 2 more had a value in only one of the searches. Rearranged structures are only met by chance, and it met one over 0.1 eV below the usual search's lowest in 1 of those cases. In one its lowest site was 1.6 eV (20%) higher.", "In 15 random cases on flat metals, two more layers with a finer k-mesh and more vacuum changed barriers by a mean of 0.01 eV (2% of their mean size) and at most 0.03 eV, and adsorption energies by a mean of 0.04 eV (1% or less of their mean size) and at most 0.14 eV. In 1 case the larger cell gave no barrier. In one more the two cells' lowest sites were unlike structures, 2.8 eV apart.", "In 11 random cases on flat metals, a wider cell changed barriers by a mean of 0.01 eV (3% of their mean size) and at most 0.07 eV, and adsorption energies by a mean of 0.04 eV (1% of their mean size) and at most 0.11 eV. In one more the two cells' lowest sites were unlike structures, 1.1 eV apart."], "meanings": "An adsorption energy is from the clean slab and the free atom, and is negative where the atom binds. A barrier for hopping is the highest saddle on the lowest route that was found from the adatom's lowest site to a copy of it, less that site's energy. A structure counts as rearranged, and not as a site, if an atom of the slab has left its place, or if the adatom lies over 2 Å below where it would touch the slab from above (by covalent radii). In an exchange the adatom takes a surface atom's place, and that atom becomes the adatom. Its barrier also counts from the lowest site.", "energies_eV": {"barrier for hopping, in the easiest direction": {"r²SCAN+rVV10": 1.357, "PBEsol": 1.355, "RPBE": 1.1}, "barrier for exchange with a surface atom": {"r²SCAN+rVV10": 1.32, "PBEsol": 1.221, "RPBE": 1.37}, "adsorption energy": {"r²SCAN+rVV10": -7.657, "PBEsol": -7.879, "RPBE": -6.583}}, "agreement_between_methods": ["The barrier for hopping spans 0.257 eV among these 3 methods, or 20% of their mean size.", "The adsorption energy spans 1.296 eV among these 3 methods, or 18% of their mean size.", "Of the easiest hop and exchange, the easiest hop is lower in RPBE, while exchange is lower in r²SCAN+rVV10 and PBEsol.", "They agree on the sign of each energy that more than one of them gives."], "rates_per_second": {"about": "At 25, 100, 250 and 400 °C, for crossing one copy of that saddle from the site that its barrier counts from, by transition-state theory with no tunnelling or recrossing. Every method takes r²SCAN+rVV10's prefactors, which treat the adatom alone, on a held slab, as a quantum harmonic oscillator. The prefactors haven't been checked against measurements, and an error of 0.1 eV in a barrier changes a rate 49-fold at 25 °C and 5.6-fold at 400 °C.", "hopping, in the easiest direction": {"prefactor": "2.0e12, 2.0e12, 2.0e12, 2.0e12 (from vibrations of 2.4, 2.4 and 3.4 THz at the site, and 2.3 and 4.2 THz across the saddle)", "r²SCAN+rVV10": "2.3e-11, 9.2e-7, 1.7e-1, 1.4e2", "PBEsol": "2.4e-11, 9.8e-7, 1.7e-1, 1.4e2", "RPBE": "5.0e-7, 2.7e-3, 4.9e1, 1.1e4", "fastest_over_slowest": "2.2e4, 3.0e3, 3.0e2, 84"}, "exchange with a surface atom": {"prefactor": "2.0e12, 2.0e12, 2.0e12, 2.0e12 (assumed to be that for hopping in the easiest direction, so these rates may be tenfold off or more)", "r²SCAN+rVV10": "9.5e-11, 2.9e-6, 3.8e-1, 2.6e2", "PBEsol": "4.5e-9, 6.3e-5, 3.4e0, 1.4e3", "RPBE": "1.4e-11, 6.1e-7, 1.2e-1, 1.1e2", "fastest_over_slowest": "3.3e2, 1.0e2, 27, 13"}}, "routes_in_r²SCAN+rVV10": {"barrier for hopping, in the easiest direction": "Routes of this height span the whole plane. On the corrected potential one of them has 1 move, of 3.3 Å, and advances by (-3.3, 0.0) Å.", "barrier for exchange with a surface atom": "On the corrected potential the Nb atom that is pushed out ends 4.4 Å from where the adatom was."}, "sites_and_saddles_in_r²SCAN+rVV10": {"lowest site": {"place": "a fourfold hollow", "nearest_neighbours_A": "4 Nb at 2.68, 1 Nb at 3.06", "height_over_the_clean_slab's_outermost_atom_A": 1.54, "most_displaced_atom_of_the_slab": "Nb, by 0.11 Å", "adatom's_Bader_charge_e": -1.24, "adatom's_Hirshfeld_moment_muB": 0.0, "change_in_the_work_function_eV": 0.18, "atoms_around_the_adatom_A": "Pt 0.00 0.00 0.00; Nb -1.59 1.59 -1.46; Nb 1.59 1.59 -1.46; Nb -1.59 -1.59 -1.46; Nb 1.59 -1.59 -1.46; Nb 0.00 0.00 -3.06"}, "saddle of the hop": {"energy_over_the_lowest_site_eV": 1.357, "place": "a bridge", "nearest_neighbours_A": "2 Nb at 2.49", "height_over_the_clean_slab's_outermost_atom_A": 2.1, "most_displaced_atom_of_the_slab": "Nb, by 0.18 Å", "adatom's_Bader_charge_e": -1.0, "adatom's_Hirshfeld_moment_muB": 0.0, "change_in_the_work_function_eV": 0.19, "adatom's_rough_share_of_the_motion_along_the_path": 0.92, "atoms_around_the_adatom_A": "Pt 0.00 0.00 0.00; Nb 0.00 1.55 -1.95; Nb 0.00 -1.55 -1.95; Nb 1.64 0.00 -3.61; Nb -1.64 0.00 -3.61; Nb 3.17 1.59 -2.07; Nb -3.17 1.59 -2.07; Nb 3.17 -1.59 -2.07; Nb -3.18 -1.59 -2.07"}, "saddle of the exchange": {"energy_over_the_lowest_site_eV": 1.32, "nearest_neighbours_A": "1 Nb at 2.59, 1 Nb at 2.60, 2 Nb at 2.73, 2 Nb at 2.93", "height_over_the_clean_slab's_outermost_atom_A": 0.44, "most_displaced_atom_of_the_slab": "Nb, by 2.03 Å, with its neighbours 1 Pt at 2.59, 1 Nb at 2.64, 1 Nb at 2.65, 1 Nb at 2.67, 1 Nb at 2.89 Å", "adatom's_Bader_charge_e": -1.48, "adatom's_Hirshfeld_moment_muB": 0.0, "change_in_the_work_function_eV": 0.11, "adatom's_rough_share_of_the_motion_along_the_path": 0.6, "atoms_around_the_adatom_A": "Pt 0.00 0.00 0.00; Nb -1.78 -1.80 0.58; Nb 1.15 1.15 -2.02; Nb 2.66 -0.49 -0.36; Nb -0.49 2.66 -0.36; Nb -2.13 0.96 -1.77; Nb 0.97 -2.14 -1.76; Nb -0.55 -0.56 -3.59; Nb -2.25 -2.26 -2.01; Nb 2.69 2.68 -0.46; Nb -4.01 -0.67 -0.28; Nb -0.66 -4.03 -0.28"}, "end of the exchange": {"nearest_neighbours_A": "1 Nb at 2.57, 2 Nb at 2.72, 1 Nb at 2.74, 1 Nb at 2.79", "height_over_the_clean_slab's_outermost_atom_A": -0.05, "most_displaced_atom_of_the_slab": "Nb, by 2.60 Å, with its neighbours 1 Pt at 2.57, 2 Nb at 2.58, 1 Nb at 2.77, 1 Nb at 3.06 Å", "place": "in the place of the atom that it pushed out", "adatom's_Bader_charge_e": -1.59, "adatom's_Hirshfeld_moment_muB": 0.0, "change_in_the_work_function_eV": -0.06, "atoms_around_the_adatom_A": "Pt 0.00 0.00 0.00; Nb -1.44 -1.45 1.57; Nb -1.61 1.68 -1.40; Nb 1.68 -1.61 -1.40; Nb -1.63 -1.63 -1.48; Nb 1.69 1.69 -1.43; Nb 0.04 0.03 -3.10; Nb 0.04 3.17 0.08; Nb 3.17 0.04 0.08; Nb -3.17 -0.07 0.23; Nb -0.07 -3.18 0.23"}}, "clean_surface": {"work_function_eV": {"r²SCAN+rVV10": 3.64, "PBEsol": 3.66, "RPBE": 3.39}, "top_layer's_d_band_centre_from_the_Fermi_level_eV": {"r²SCAN+rVV10": {"Nb": 0.66}}}, "free_atom": {"moment_muB": {"r²SCAN+rVV10": 2.0, "PBEsol": 2.0, "RPBE": 2.0}, "has_fractional_occupations_in": ["PBEsol"]}, "run_times": ["r²SCAN+rVV10 relaxation of a bulk metal in the DFT code (1 atoms): 10 s on 8 vCPUs (AMD EPYC).", "r²SCAN+rVV10 relaxation of a clean slab (96 atoms): 1,505 s on 16 vCPUs (AMD EPYC).", "search for sites and paths on the learned potential PET-MAD-S v1.6.0 (97 atoms): 330 s on 8 vCPUs (AMD EPYC).", "r²SCAN+rVV10 single points that steer the search in the DFT code, 6 runs (97 atoms): 18 to 55 s each on one H100.", "search for sites and paths on the learned potential PET-OMAD-S v1.0.0, corrected to the DFT points so far, 3 runs (97 atoms): 124 to 266 s each on 8 vCPUs (AMD EPYC, Intel Xeon).", "r²SCAN+rVV10 points that settle a minimum, and its search for lower states, in the DFT code, 2 runs (97 atoms): 110 to 113 s each on one H100.", "r²SCAN+rVV10 points that settle a saddle, and its search for lower states, in the DFT code, 2 runs (97 atoms): 95 to 120 s each on one H100.", "r²SCAN+rVV10 single point of a clean slab, with the search for lower states, in the DFT code (96 atoms): 84 s on one H100.", "r²SCAN+rVV10 states of a free atom in the DFT code (1 atoms): 323 s on 8 vCPUs (AMD EPYC).", "r²SCAN+rVV10 single points for the adatom's vibrations in the DFT code, 2 runs (97 atoms): 33 to 36 s each on one H100.", "PBEsol relaxation of a bulk metal in the DFT code (1 atoms): 8 s on 8 vCPUs (AMD EPYC).", "PBEsol relaxation of a clean slab, 2 runs (96 atoms): 76 to 498 s each on 16 vCPUs (Intel Xeon).", "PBEsol single point of a clean slab, with the search for lower states, in the DFT code (96 atoms): 527 s on 16 vCPUs (Intel Xeon).", "PBEsol states of a free atom in the DFT code (1 atoms): 16 s on 8 vCPUs (AMD EPYC).", "PBEsol points that settle a minimum, and its search for lower states, in the DFT code (97 atoms): 29 s on one H100.", "PBEsol points that settle a saddle, and its search for lower states, in the DFT code, 2 runs (97 atoms): 42 to 53 s each on one H100.", "RPBE relaxation of a bulk metal in the DFT code (1 atoms): 8 s on 8 vCPUs (AMD EPYC).", "RPBE relaxation of a clean slab, 2 runs (96 atoms): 34 to 669 s each on 16 vCPUs (AMD EPYC).", "RPBE single point of a clean slab, with the search for lower states, in the DFT code (96 atoms): 440 s on 16 vCPUs (AMD EPYC).", "RPBE states of a free atom in the DFT code (1 atoms): 24 s on 8 vCPUs (AMD EPYC).", "RPBE points that settle a minimum, and its search for lower states, in the DFT code (97 atoms): 39 s on one H100.", "RPBE points that settle a saddle, and its search for lower states, in the DFT code, 2 runs (97 atoms): 38 to 41 s each on one H100."]}